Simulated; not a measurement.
{"series": "Core levels after adsorption of OHx on bare Cu(111)", "what_changes": "the number of H", "about": "These values are gathered from the members' own records, and the series may have further members that aren't given here. A pair of members is compared in the methods that have both. The methods disagree on it if two put it in opposite orders, each by more than any stated margin, and it's otherwise too close to tell if one is within that margin. Signs are counted likewise. A percentage is null where the mean size is within the margin. Agreement between methods doesn't show that they're right.", "quantities": [{"quantity": "O 1s binding energy from the Fermi level, in eV", "methods_and_checks": ["Plane-wave PAW DFT in VASP 6.6.1, as the difference of total energies with and without a core hole, corrected on a surface for the hole's periodic images. Each functional takes the same structure, which r²SCAN+rVV10 in our DFT code relaxed, mostly from a learned potential's proposal. Each element's binding energies are tied to one measured line, so the functionals' agreement on their size shows little, and it's their changes between members that test them. The runs have a frozen core, and on our test molecules r²SCAN's 2p shifts of Al, Si, P and S were on average 6 to 7% larger than all-electron PySCF's, by up to 0.6 eV, and some metals' were off by as large a share or more. A small shift whose initial- and final-state parts nearly cancel can be off by a larger one. A member with unlike atoms of an element gives the sort that its note names. Unless the quantity names an element, that atom can be of another element from one member to the next, as the one that binds comes first. Outside metals each face has its own zero, its vacuum level, so a change of binding energy between faces includes that of their potentials, and spectra wouldn't show it as it stands. Members can differ in their site and coverage, and their own records have the known errors."], "members": [{"member": "O", "note": "1s of O, bonded to 3 Cu of the surface", "r²SCAN": 528.68, "RPBE": 528.82, "PBEsol": 529.04}, {"member": "OH", "note": "1s of O in OH, bonded to H, and to 3 Cu of the surface", "r²SCAN": 531.16, "RPBE": 531.17, "PBEsol": 531.29}, {"member": "H2O", "note": "1s of O in H2O, bonded to 2 H, and to Cu of the surface", "r²SCAN": 533.23, "RPBE": 533.15, "PBEsol": 533.1}], "agreement": {"margin": 0.1, "all methods": {"on_each_member's_sign": {"agree": 3, "disagree": 0}, "on_each_pair's_order": {"agree": 3, "disagree": 0}}, "RPBE against r²SCAN": {"on_each_member's_sign": {"agree": 3, "disagree": 0}, "on_each_pair's_order": {"agree": 3, "disagree": 0}, "mean_difference": 0.0233, "mean_absolute_difference_as_percent_of_the_mean_size": 0.0, "mean_absolute_difference_in_changes_between_members_as_percent_of_their_mean_size": 4.8}, "PBEsol against r²SCAN": {"on_each_member's_sign": {"agree": 3, "disagree": 0}, "on_each_pair's_order": {"agree": 3, "disagree": 0}, "mean_difference": 0.12, "mean_absolute_difference_as_percent_of_the_mean_size": 0.0, "mean_absolute_difference_in_changes_between_members_as_percent_of_their_mean_size": 10.8}}}, {"quantity": "shift from the substrate's own line, of a surface atom that the species has changed, in eV", "methods_and_checks": ["Plane-wave PAW DFT in VASP 6.6.1, as the difference of total energies with and without a core hole, corrected on a surface for the hole's periodic images. Each functional takes the same structure, which r²SCAN+rVV10 in our DFT code relaxed, mostly from a learned potential's proposal. Each element's binding energies are tied to one measured line, so the functionals' agreement on their size shows little, and it's their changes between members that test them. The runs have a frozen core, and on our test molecules r²SCAN's 2p shifts of Al, Si, P and S were on average 6 to 7% larger than all-electron PySCF's, by up to 0.6 eV, and some metals' were off by as large a share or more. A small shift whose initial- and final-state parts nearly cancel can be off by a larger one. A member with unlike atoms of an element gives the sort that its note names. Unless the quantity names an element, that atom can be of another element from one member to the next, as the one that binds comes first. Outside metals each face has its own zero, its vacuum level, so a change of binding energy between faces includes that of their potentials, and spectra wouldn't show it as it stands. Members can differ in their site and coverage, and their own records have the known errors."], "members": [{"member": "O", "note": "2p3/2 of surface Cu bonded to 9 Cu, and to O of the species", "r²SCAN": -0.41, "RPBE": -0.39, "PBEsol": -0.38}, {"member": "OH", "note": "2p3/2 of surface Cu bonded to 9 Cu, and to O of the species", "r²SCAN": -0.42, "RPBE": -0.42, "PBEsol": -0.41}, {"member": "H2O", "note": "2p3/2 of surface Cu bonded to 9 Cu, and to O of the species", "r²SCAN": -0.38, "RPBE": -0.38, "PBEsol": -0.38}], "agreement": {"margin": 0.1, "all methods": {"on_each_member's_sign": {"agree": 3, "disagree": 0}, "on_each_pair's_order": {"agree": 0, "disagree": 0, "too_close_to_tell": 3}}, "RPBE against r²SCAN": {"on_each_member's_sign": {"agree": 3, "disagree": 0}, "on_each_pair's_order": {"agree": 0, "disagree": 0, "too_close_to_tell": 3}, "mean_difference": 0.00667, "mean_absolute_difference_as_percent_of_the_mean_size": 1.7, "mean_absolute_difference_in_changes_between_members_as_percent_of_their_mean_size": null}, "PBEsol against r²SCAN": {"on_each_member's_sign": {"agree": 3, "disagree": 0}, "on_each_pair's_order": {"agree": 0, "disagree": 0, "too_close_to_tell": 3}, "mean_difference": 0.0133, "mean_absolute_difference_as_percent_of_the_mean_size": 3.3, "mean_absolute_difference_in_changes_between_members_as_percent_of_their_mean_size": null}}}]}